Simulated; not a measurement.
{"formula": "C20H15FN2O2", "space_group": "P-1", "property": "relaxed structure and formation energy", "method": {"name": "r²SCAN+rVV10", "program": "dft", "known_error": "On molecular and organic crystals with hydrogen in our tests, none with a Hubbard U, it put 14 formation energies 0.1 eV per atom below their measured enthalpies, and made volumes 5% too small, on average. Its competing phases and elements may have used any of our builds. Put on one zero, their energies agreed within 0.13 meV per atom in nine of ten, but about one magnetic run in fifty ended in another state."}, "notes": ["The hull is built from a list of measured and predicted phases of these elements, in the same method. Most of those were relaxed by a learned potential and then loosely by DFT, which in a few left the potential's cell as it was.", "The formation energy leaves out zero-point energy, which matters with so much hydrogen.", "The cohesive energy is relative to free atoms, and not to free molecules.", "An organic compound can lie far above the hull and still keep, since its bonds change only over high barriers.", "The groups are judged by their atoms' distances, and leave out bonds to metals.", "A label such as C1 counts that element's sites, in the structure's order.", "The formation energy is relative to graphite, H₂ molecules, O₂ molecules, N₂ molecules and F₂ molecules.", "Our list of phases has no other structure of this formula, so none was compared.", "In a crystal of molecules, the gap in r²SCAN+rVV10 was typically 35 to 45% narrower than by G₀W₀ in our tests."], "values": {"formation_energy_eV_per_atom": -0.115, "energy_above_hull_meV_per_atom": 260, "cohesive_energy_eV_per_atom": 5.25, "band_gap_eV": 2.93, "gap_is_direct": false, "least_direct_gap_eV": 2.95, "density_g_per_cm3": 1.49, "volume_Å3_per_atom": 9.3, "magnetic_order": "none", "covalent_groups_of_non_metals_per_formula_unit": {"C20H15FN2O2": 1}, "dimensions_of_bonding": 0, "is_polar": false, "nearest_neighbours_Å": {"C–H": 1.08, "C–N": 1.29, "C–F": 1.35, "C–O": 1.35, "C–C": 1.37}, "neighbours": {"C1 and C7": "1 N at 1.29 to 1.30 Å, 1 O at 1.35 to 1.37 Å and 1 C at 1.44 to 1.48 Å", "C2, C3, C5, C8, C13, C14, C15, C18, C19 and C20": "1 H at 1.08 to 1.09 Å and 2 C at 1.37 to 1.41 Å (C–C–C 119 to 121°)", "C4": "3 H at 1.09 Å and 1 C at 1.49 Å", "C6": "2 H at 1.10 Å (109° apart), 1 O at 1.42 Å and 1 C at 1.48 Å (O–C–C 107°)", "C9, C10, C11 and C17": "3 C at 1.39 to 1.49 Å", "C12": "1 O at 1.37 Å and 2 C at 1.37 and 1.43 Å", "C16": "1 F at 1.35 Å and 2 C at 1.38 and 1.39 Å", "H1, H2, H3, H4, H5, H6, H7, H8, H9, H10, H11, H12, H13, H14 and H15": "1 C at 1.08 to 1.10 Å", "O1 and O2": "2 C at 1.35 to 1.42 Å (103 to 116° apart)", "N1 and N2": "1 C at 1.29 to 1.30 Å and 1 N at 1.39 Å (C–N–N 106 to 107°)", "F": "1 C at 1.35 Å"}, "lowest_mixture_of_other_formulas": [{"formula": "C", "share_of_atoms": 0.475}, {"formula": "NH3·H2O", "space_group": "Pbca", "share_of_atoms": 0.175, "formation_energy_eV_per_atom": -0.675}, {"formula": "NH4F", "space_group": "P-43m", "share_of_atoms": 0.15, "formation_energy_eV_per_atom": -0.962, "structure_is_from": "our own calculations"}, {"formula": "CH4", "space_group": "I-43m", "share_of_atoms": 0.125, "formation_energy_eV_per_atom": -0.258, "structure_is_from": "the Materials Project"}, {"formula": "H2O", "space_group": "R-3", "share_of_atoms": 0.075, "formation_energy_eV_per_atom": -1.067, "structure_is_from": "the Materials Project"}], "energy_above_that_mixture_meV_per_atom": 260}, "structure": {"cell": {"a": 7.17, "b": 7.246, "c": 15.937, "alpha": 80.13, "beta": 78.11, "gamma": 67.36}, "sites": [["C", "2i", -0.0029, 0.2202, 0.0353], ["C", "2i", 0.0691, 0.6124, 0.6608], ["C", "2i", 0.0925, 0.5312, 0.7444], ["C", "2i", 0.0963, 0.1765, 0.5644], ["C", "2i", 0.1548, 0.0237, 0.7163], ["C", "2i", 0.1851, 0.26, 0.9946], ["C", "2i", 0.2036, 0.8751, 0.8654], ["C", "2i", 0.2377, 0.6268, 0.6005], ["C", "2i", 0.2261, 0.0953, 0.6344], ["C", "2i", 0.2795, 0.9481, 0.7804], ["C", "2i", 0.2861, 0.462, 0.7709], ["C", "2i", 0.3199, 0.3752, 0.8564], ["C", "2i", 0.3253, 0.6626, 0.1801], ["C", "2i", 0.3491, 0.5859, 0.2636], ["C", "2i", 0.4272, 0.5624, 0.625], ["C", "2i", 0.4265, 0.0875, 0.62], ["C", "2i", 0.4569, 0.4796, 0.7103], ["C", "2i", 0.4448, 0.9882, 0.3184], ["C", "2i", 0.4813, 0.9413, 0.7627], ["C", "2i", 0.509, 0.3175, 0.8808], ["H", "2i", 0.0376, 0.4795, 0.2094], ["H", "2i", 0.0557, 0.8289, 0.4123], ["H", "2i", -0.0007, 0.0271, 0.7306], ["H", "2i", 0.0807, 0.3345, 0.3587], ["H", "2i", 0.0801, 0.3327, 0.542], ["H", "2i", 0.1649, 0.0902, 0.5088], ["H", "2i", 0.2153, 0.3553, 0.0327], ["H", "2i", 0.2182, 0.6907, 0.5349], ["H", "2i", 0.1791, 0.7092, 0.1582], ["H", "2i", 0.2207, 0.5717, 0.3102], ["H", "2i", 0.3148, 0.1163, 0.9916], ["H", "2i", 0.2904, 0.9887, 0.334], ["H", "2i", 0.4219, 0.1191, 0.1877], ["H", "2i", 0.4662, 0.7391, 0.0536], ["H", "2i", 0.4429, 0.4247, 0.421], ["O", "2i", 0.0179, 0.8535, 0.8808], ["O", "2i", 0.153, 0.3553, 0.9106], ["N", "2i", 0.1595, 0.7576, -0.0012], ["N", "2i", 0.2912, 0.8205, 0.9338], ["F", "2i", 0.5001, 0.8419, 0.4586]], "relaxed_in": "r²SCAN+rVV10", "before_relaxation": {"source": "a measured one from the Crystallography Open Database", "space_group": "P-1", "cell": {"a": 7.424, "b": 7.506, "c": 16.352, "alpha": 77.09, "beta": 77.49, "gamma": 66.73}, "sites": [["C", "2i", 0.0001, 0.2192, 0.0326], ["C", "2i", 0.0698, 0.6126, 0.665], ["C", "2i", 0.0947, 0.5312, 0.747], ["C", "2i", 0.1144, 0.1774, 0.5692], ["C", "2i", 0.1633, 0.0237, 0.7211], ["C", "2i", 0.1845, 0.2566, 0.9945], ["C", "2i", 0.1993, 0.8747, 0.8706], ["C", "2i", 0.2302, 0.6315, 0.6052], ["C", "2i", 0.2365, 0.0954, 0.6401], ["C", "2i", 0.2765, 0.9492, 0.7859], ["C", "2i", 0.2815, 0.4674, 0.773], ["C", "2i", 0.3179, 0.3801, 0.8576], ["C", "2i", 0.3427, 0.6516, 0.1798], ["C", "2i", 0.3686, 0.5738, 0.2614], ["C", "2i", 0.4113, 0.5721, 0.6283], ["C", "2i", 0.4279, 0.0862, 0.6291], ["C", "2i", 0.4443, 0.4883, 0.7126], ["C", "2i", 0.4544, 0.9863, 0.309], ["C", "2i", 0.4706, 0.9433, 0.771], ["C", "2i", 0.4991, 0.3257, 0.8811], ["H", "2i", 0.0126, 0.4821, 0.214], ["H", "2i", 0.0176, 0.8204, 0.4098], ["H", "2i", 0.0341, 0.0264, 0.7317], ["H", "2i", 0.0549, 0.344, 0.3514], ["H", "2i", 0.1096, 0.3085, 0.5467], ["H", "2i", 0.1727, 0.0967, 0.5253], ["H", "2i", 0.2094, 0.3342, 0.0279], ["H", "2i", 0.2119, 0.6853, 0.5492], ["H", "2i", 0.2183, 0.6907, 0.1637], ["H", "2i", 0.2616, 0.5613, 0.3007], ["H", "2i", 0.2968, 0.1338, 0.9921], ["H", "2i", 0.3253, 0.9885, 0.3203], ["H", "2i", 0.4513, 0.1074, 0.1857], ["H", "2i", 0.4816, 0.7262, 0.0629], ["H", "2i", 0.4838, 0.4135, 0.4119], ["O", "2i", 0.0188, 0.8552, 0.8838], ["O", "2i", 0.1547, 0.3603, 0.9117], ["N", "2i", 0.1472, 0.7568, 0.0025], ["N", "2i", 0.2797, 0.8194, 0.9381], ["F", "2i", 0.4933, 0.845, 0.4492]]}}, "measured": ["Measured at an unlisted temperature: a = 7.424 Å, b = 7.506 Å, c = 16.352 Å, α = 77.09°, β = 77.49° and γ = 66.73° (Govindhan et al., Acta Crystallographica E, 2015; COD 2240493). The relaxed volume is 7.9% smaller. In the measured cell, the relaxed fractional coordinates put every atom but H within 0.18 Å of its measured place, and every H within 0.33 Å. A measured place of H is often rough, above all where it was found with X-rays, which hardly see H and put it too near the atom that it is bonded to."], "notes_on_the_results": {"notes": ["DFT reaches this structure both by itself and after a learned potential has taken the relaxation's first steps. No distortion of lower symmetry was looked for, except any that an order of spins or orbitals brings, so the crystal may be unstable against one.", "Its volume ends 8% smaller than in the measured structure from which it began. The calculation leaves out thermal and zero-point expansion.", "The strongest bonds, judged by their lengths, form separate C₂₀H₁₅O₂N₂F groups, and the shortest contact between those is H–H at 2.23 Å. Between atoms other than H it is F–F at 2.83 Å.", "The NH₄F in the mixture lies 11 meV per atom below a measured form, which is in space group P6_3mc (COD 2107259).", "No moments survive from a start with parallel spins.", "The band gap is indirect, from the zone-boundary point k = (0, 0.5, 0.5) to the zone-boundary point k = (0, 0, 0.5). The least direct gap lies at a point near k = (0.06, 0.47, −0.28). Here k is in the reciprocal axes of the conventional cell."]}, "run_times": {"relaxation_and_ground_state": ["The learned potential PET-MAD, first guess at the structure, which DFT may not use (80 atoms): 72 s on 4 vCPUs (AMD EPYC).", "r²SCAN+rVV10 single point, 2 runs (80 atoms, 18 k-points, spin-polarised): 13 to 19 s each on 16 vCPUs (AMD EPYC).", "r²SCAN+rVV10 relaxation, 4 runs (80 atoms): from 24 s (16 k-points, 2 steps) to 53 s (18 k-points, 15 steps) on 16 vCPUs, summing to 2.1 min.", "r²SCAN+rVV10 single point with band energies, 3 runs (80 atoms, 16 k-points): from 18 s (bands at 15 k-points) to 27 s (bands at 68 k-points) on 16 vCPUs (AMD EPYC), summing to 66 s.", "Together these used 65 vCPU-minutes."]}}